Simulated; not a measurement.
{"formula": "BiSbTeSe2", "space_group": "R3m", "property": "refractive index and optical absorption", "method": {"name": "r²SCAN+rVV10 by independent particles, moved to HSE06's gap, without excitons, local fields, phonons or spin–orbit coupling", "program": "dft", "known_error": "In our test on PbTe, whose gap spin–orbit coupling nearly closes, this method falsely made it a solar cell of 28% efficiency."}, "notes": ["Local fields would lower the index and the absorption most for light polarised perpendicular to its layers. In our tests on four layered semiconductors, that index less the one within the layers was 0.2 to 0.6 too high, so a large birefringence may be half the real one, and a small one many times too small or of the wrong sign. If p, d or f levels of Bi, Sb and Te form a band edge, spin–orbit coupling mixes them, which can brighten a weak or forbidden transition, though not one that parity forbids.", "The onsets share the error of HSE06's gap. In our tests on 56 compounds of Tl, Pb or Bi, HSE06 without spin–orbit coupling missed the measured gap by 0.5 eV on average, and was usually too wide.", "The remaining notes are on the crystal's structure and ground state.", "Without spin–orbit coupling, the gap in r²SCAN+rVV10 of a compound of Pb, Bi or Po can be far wider than the real one, as it is in PbTe and Bi₂Te₃.", "With spin–orbit coupling a gap in r²SCAN+rVV10 is usually too narrow, so it needn't be nearer the real one than the gap without."], "caution": "Some of these results are doubtful; see the notes after them.", "values": {"refractive_index_at_long_wavelengths": 4.72, "electronic_permittivity": 22.2, "refractive_index_at_589_nm": 6.12, "refractive_index_at_589_nm_by_polarisation": {"across c": 6.45, "along c": 5.5}, "birefringence_at_long_wavelengths": 0.37, "birefringence_at_589_nm": 0.953, "abbe_number": null, "onset_of_direct_absorption_at_1_per_μm_eV": 0.92, "onset_above_band_gap_eV": 0.19, "onset_of_direct_absorption_at_10_per_μm_eV": 1.37, "direct_absorption_at_589_nm_per_μm": 58, "efficiency_of_an_ideal_solar_cell_0.5_μm_thick_by_direct_absorption_percent": 21.6}, "measured": ["Measured on BiSbTeSe2 (alloy, R-3m): electronic permittivity 35 (in the basal plane, infrared reflectance and interference fringes)."], "structure": {"cell": {"a": 4.174, "c": 29.811}, "sites": [["Bi", "3a", 0, 0, 0], ["Sb", "3a", 0, 0, 0.2084], ["Te", "3a", 0, 0, 0.817], ["Se", "3a", 0, 0, 0.3854], ["Se", "3a", 0, 0, 0.6035]], "relaxed_in": "r²SCAN+rVV10", "starting_structure": "a calculated one, made by putting other elements into a structure from the Materials Project or the Crystallography Open Database and relaxing it with the learned potential PET-OMat"}, "ground_state": {"method": "r²SCAN+rVV10", "program": "dft", "energy_above_hull_meV_per_atom": 0, "magnetic_order": "none"}, "notes_on_the_results": {"notes": ["Spin–orbit coupling takes much of HSE06's gap, so this spectrum, which lacks it, may be far from the real one.", "Every transition is moved up by 0.14 eV, which makes the least direct gap 0.73 eV, as in HSE06. That is also its band gap.", "The transition across r²SCAN+rVV10's least direct gap, at Γ, is weak: its Kane energy 2|p|²/m is 0.74 eV, as a mean over polarisations (0.00 across c and 2.2 along c). The first transition at that point whose mean Kane energy is 1 eV or more lies 0.64 eV higher.", "The polarisations' onsets lie close together: their spread, from where one reaches 1 per μm to where all do, is 0.07 eV.", "Up to 8 eV, the mean ε₂, smoothed, has a peak of 45 at 2.7 eV.", "Light of 589 nm lies above the direct gap, so the index there is the real part of a complex one, which we haven't tested and which can change fast with the wavelength. The mean index doesn't rise from 656 nm to 486, where it is 6.11 and 5.78, so it has no Abbe number.", "Sunlight (AM1.5G) offers 59.1 mA/cm² above the band gap of 0.73 eV, of which a film 500 nm thick on a mirror, with no reflection at its front, absorbs 52.6. With only the radiative loss of a perfect absorber with that gap, a film's efficiency would be 21.6%.", "Spin–orbit coupling, which is left out, narrows the least direct gap by 0.65 eV, and may move the onsets by as much. A solar cell's efficiency could be far from this one.", "Spin–orbit coupling may invert these bands, which would make this spectrum's edge false."]}, "run_times": {"this_property": ["HSE06 single point with band energies (5 atoms, 100 k-points, bands at 7 k-points): 20 s on 16 vCPUs (AMD EPYC).", "r²SCAN+rVV10 single point with independent-particle optics, 2 runs (5 atoms, 338 k-points): 26 s (1 k-point for the optics, 9 empty bands) and 18 min (27 empty bands) on 4 vCPUs (AMD EPYC).", "Together these used 80 vCPU-minutes."]}}